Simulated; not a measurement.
{"formula": "C2O2N2Br2", "space_group": "P2_12_12_1", "property": "electric field gradients and quadrupole couplings", "method": {"name": "r²SCAN+rVV10", "program": "dft", "known_error": "In our tests on 74 crystals, 83 quadrupole couplings of various elements lay typically 10% from the measured ones, and within 25% four times in five, though small ones can be far off."}, "notes": ["The gradients are for atoms at rest. Vzz is the tensor's principal value of largest size. A coupling is the size of eQVzz/h, for the isotope's tabulated quadrupole moment Q (Stone, IAEA, INDC(NDS)-0833, 2021). A site's number counts its element's sites in the structure's order.", "The remaining notes are on the crystal's structure and ground state.", "In a crystal of molecules, the gap in r²SCAN+rVV10 was typically 35 to 45% narrower than by G₀W₀ in our tests."], "caution": "Some of these results are doubtful; see the notes after them.", "values": {"sites": {"C1": {"Vzz_1e21_V_per_m2": -1.31, "asymmetry": 0.5}, "C2": {"Vzz_1e21_V_per_m2": 2.39, "asymmetry": 0.48}, "O1": {"Vzz_1e21_V_per_m2": 20.3, "asymmetry": 0.9, "isotope": "17O", "quadrupole_coupling_size_MHz": 12.6, "highest_NQR_line_MHz": 3.38}, "O2": {"Vzz_1e21_V_per_m2": 21.6, "asymmetry": 0.34, "isotope": "17O", "quadrupole_coupling_size_MHz": 13.4, "highest_NQR_line_MHz": 3.92}, "N1": {"Vzz_1e21_V_per_m2": 6.07, "asymmetry": 0.91, "isotope": "14N", "quadrupole_coupling_size_MHz": 3.0, "highest_NQR_line_MHz": 2.93}, "N2": {"Vzz_1e21_V_per_m2": 10.9, "asymmetry": 0.71, "isotope": "14N", "quadrupole_coupling_size_MHz": 5.41, "highest_NQR_line_MHz": 5.01}, "Br1": {"Vzz_1e21_V_per_m2": 84.8, "asymmetry": 0.08, "Vzz_axis": "towards a neighbouring C", "isotope": "79Br", "quadrupole_coupling_size_MHz": 633, "highest_NQR_line_MHz": 317}, "Br2": {"Vzz_1e21_V_per_m2": 89.8, "asymmetry": 0.09, "Vzz_axis": "towards a neighbouring C", "isotope": "79Br", "quadrupole_coupling_size_MHz": 670, "highest_NQR_line_MHz": 336}}}, "structure": {"cell": {"a": 5.803, "b": 7.8, "c": 12.69}, "sites": [["C", "4a", 0.0282, 0.0889, 0.0981], ["C", "4a", 0.1685, 0.1975, 0.16], ["O", "4a", 0.1033, 0.8425, 0.425], ["O", "4a", 0.148, 0.498, 0.1757], ["N", "4a", 0.0915, 0.3555, 0.1457], ["N", "4a", 0.1311, 0.6737, 0.4518], ["Br", "4a", 0.0612, 0.8543, 0.0864], ["Br", "4a", 0.0787, 0.8552, 0.7403]], "relaxed_in": "r²SCAN+rVV10", "starting_structure": "a measured one from the Crystallography Open Database"}, "ground_state": {"method": "r²SCAN+rVV10", "program": "dft", "energy_above_hull_meV_per_atom": 750, "magnetic_order": "none"}, "notes_on_the_results": {"notes": ["By Löwdin's projections, Br1's p orbital along the axis of Vzz holds 1.11 electrons, and the two across it 1.93 each on average; Br2's p orbital along the axis of Vzz holds 1.08 electrons, and the two across it 1.92 each on average. These counts move charge from anions to cations, so they compare only between sites with like neighbours, and to about 0.03 electron. In our tests such counts followed large changes of a gradient, but not always those of about 10%.", "Where the asymmetry is near 1, Vzz's sign and axis say little."]}, "run_times": {"this_property": ["r²SCAN+rVV10 single point with electric field gradients (32 atoms, 105 k-points): 24 s on 16 vCPUs (AMD EPYC).", "r²SCAN+rVV10 single point (32 atoms, 105 k-points): 37 s on 16 vCPUs (AMD EPYC).", "Together these used 16 vCPU-minutes."]}}